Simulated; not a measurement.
{"formula": "RbCe2S4", "space_group": "Pnma", "property": "relaxed structure and formation energy", "method": {"name": "r²SCAN+rVV10", "program": "dft", "known_error": "On compounds with a large volume per atom in our tests, it missed measured formation enthalpies by 0.06 eV per atom and volumes by 1.7% on average. Its competing phases and elements may have used any of our builds. Put on one zero, their energies agreed within 0.13 meV per atom in nine of ten, but about one magnetic run in fifty ended in another state."}, "notes": ["A learned potential took the relaxation's first steps, and DFT finished it. No distortion of lower symmetry was looked for, except any that an order of spins or orbitals brings, so the crystal may be unstable against one.", "The hull is built from a list of measured and predicted phases of these elements, in the same method. Most of those were relaxed by a learned potential and then loosely by DFT, which in a few left the potential's cell as it was.", "The states at the Fermi level are averaged over about 0.1 eV.", "A label such as Ce1 counts that element's sites, in the structure's order.", "The formation energy is relative to bcc Rb, fcc Ce and orthorhombic S₈.", "Our list of phases has no other structure of this formula, so none was compared.", "r²SCAN leaves the 4f electron of trivalent Ce at the Fermi level, which can make an insulator a metal. A partly filled 4f shell has several states in r²SCAN, and a calculation can end in one that is up to 0.1 eV per atom above the lowest.", "r²SCAN+rVV10 can give a metal moments that are too large, or that the real one lacks, and can choose the wrong order.", "The moment on Ce is the spin alone, without the orbital moment, which opposes the spin and is usually larger."], "caution": "Some of these results are doubtful; see the notes after them.", "structure": {"cell": {"a": 12.524, "b": 4.173, "c": 14.846}, "sites": [["Rb", "4c", 0.2451, 0.25, 0.1587], ["Ce", "4c", 0.0718, 0.25, 0.3915], ["Ce", "4c", 0.0768, 0.25, 0.8953], ["S", "4c", 0.0712, 0.25, 0.5766], ["S", "4c", 0.2908, 0.25, 0.8425], ["S", "4c", 0.381, 0.25, 0.5146], ["S", "4c", 0.4815, 0.25, 0.2833]], "relaxed_in": "r²SCAN+rVV10", "before_relaxation": {"source": "a guess, made by putting other elements into another crystal's structure, and relaxing or resizing it with learned potentials", "space_group": "Pnma", "cell": {"a": 12.652, "b": 4.182, "c": 14.954}, "sites": [["Rb", "4c", 0.2441, 0.25, 0.1588], ["Ce", "4c", 0.0705, 0.25, 0.391], ["Ce", "4c", 0.0772, 0.25, 0.896], ["S", "4c", 0.0709, 0.25, 0.5758], ["S", "4c", 0.2913, 0.25, 0.8443], ["S", "4c", 0.3824, 0.25, 0.5144], ["S", "4c", 0.4814, 0.25, 0.2838]]}}, "values": {"formation_energy_eV_per_atom": -2.103, "energy_above_hull_meV_per_atom": 14, "cohesive_energy_eV_per_atom": 5.22, "band_gap_eV": 0.0, "states_at_fermi_level_per_eV_per_atom": 1.52, "unenhanced_sommerfeld_coefficient_mJ_per_K2_per_mol_of_atoms": 3.59, "density_g_per_cm3": 4.23, "volume_Å3_per_atom": 27.71, "magnetic_order": "ferrimagnetic", "kind_of_order_is_decided_in_this_method": false, "net_moment_μB_per_formula_unit": 0.07, "dimensions_of_bonding": 3, "is_polar": false, "nearest_neighbours_Å": {"Ce–S": 2.75, "Rb–S": 3.34}, "neighbours": {"Rb": "8 S at 3.34 to 3.49 Å", "Ce1 and Ce2": "6 S at 2.75 to 2.83 Å [CeS₆ octahedron, angles 80 to 105°]", "S1, S2, S3 and S4": "3 Ce at 2.75 to 2.83 Å and 2 Rb at 3.34 to 3.49 Å"}, "lowest_mixture_of_other_formulas": [{"formula": "RbCeS2", "space_group": "R-3m", "share_of_atoms": 0.49, "formation_energy_eV_per_atom": -2.128, "structure_is_from": "the Materials Project"}, {"formula": "Ce3S5", "space_group": "Pnma", "share_of_atoms": 0.327, "formation_energy_eV_per_atom": -2.321, "structure_is_by_analogy": true}, {"formula": "RbCe2S6", "space_group": "Immm", "share_of_atoms": 0.184, "formation_energy_eV_per_atom": -1.725, "structure_is_by_analogy": true}], "energy_above_that_mixture_meV_per_atom": 14}, "notes_on_the_results": {"notes": ["Through its 6 S, each Ce shares edges with 4 Ce, and corners with 4 Ce (Ce–S–Ce 121 to 131°). That count leaves out Rb.", "The relaxed crystal is itself among the listed phases, one built by analogy with a form of BaNd₂S₄.", "The magnetic order is undecided, since the lowest states are too close to rank with confidence.", "Its Fermi level lies less than 0.1 eV above a gap of about 1.0 eV, with 4 electrons between them for every 28 atoms, and less than 0.1 eV below a gap of about 0.6 eV, with 4 holes between them for every 28 atoms."]}, "run_times": {"relaxation_and_ground_state": ["The learned potential PET-MAD, first guess at the structure, which DFT may not use (28 atoms): 13 s on 4 vCPUs (AMD EPYC).", "r²SCAN+rVV10 single point, 24 runs: from 10 s (28 atoms, 56 k-points, light settings) to 2.4 min (28 atoms, 56 k-points, spin-polarised, light settings) on 16 vCPUs, summing to 27 min.", "r²SCAN+rVV10 relaxation, 4 runs (28 atoms, 60 k-points, spin-polarised): from 96 s (5 steps) to 2.6 min (6 steps) on 16 vCPUs (Intel Xeon), summing to 7.8 min.", "r²SCAN+rVV10 single point, 26 runs (28 atoms, 56 k-points, spin-polarised, light settings): 7.1 to 58 min each on 16 vCPUs (Intel Xeon), summing to 14 h.", "r²SCAN+rVV10 single point, with its SCF unconverged (28 atoms, 56 k-points, spin-polarised, light settings): 23 min on 16 vCPUs (Intel Xeon).", "r²SCAN+rVV10 single point with band energies, 2 runs (28 atoms, 120 k-points, spin-polarised): 1.7 min (bands at 84 k-points) and 1.9 min (bands at 40 k-points) on 16 vCPUs (Intel Xeon).", "Together these used 247 vCPU-hours."]}}